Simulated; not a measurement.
{"formula": "Pt3Zn2", "space_group": "P4/mmm", "property": "Bader charges", "method": {"name": "r²SCAN, with Bader's analysis of the density", "program": "our DFT code", "known_error": "In our tests on over 100 crystals, our DFT code's and VASP's mean charges of an element differed by 0.01 e in the median, and by about 0.3 e at most, in perchlorates, where our DFT code's match a calculation with all the electrons."}, "notes": ["Sites are numbered by element in the order of the structure's list, and are given only where an element's atoms differ by 0.05 e or more.", "A Bader charge is not an oxidation state: in a salt it's usually smaller, and in an alloy it also counts how the atoms share the space.", "Our own script averages the atoms' charges, and gives any maximum of the density on a bond between two like atoms of a non-metal or metalloid to those atoms.", "Electrons between the atoms, as in an electride, count as an atom's unless the density has a maximum there.", "The values leave out spin–orbit coupling."], "values": {"mean_charges_e": {"Pt": -0.45, "Zn": 0.67}, "charges_of_unlike_sites_e": {"Pt1": -0.66, "Pt2": -0.04, "Pt3": -0.65, "Pt4": -0.34}, "mean_basin_volumes_Å3": {"Pt": 17.3, "Zn": 10.0}}, "structure": {"cell": {"a": 2.821, "c": 18.074}, "sites": [["Pt", "1a", 0, 0, 0], ["Pt", "1d", 0.5, 0.5, 0.5], ["Pt", "2g", 0, 0, 0.1952], ["Pt", "2g", 0, 0, 0.3892], ["Zn", "2h", 0.5, 0.5, 0.0979], ["Zn", "2h", 0.5, 0.5, 0.294]], "relaxed_in": "r²SCAN", "starting_structure": "a calculated one from the Alexandria database"}, "ground_state": {"method": "r²SCAN", "program": "our DFT code", "energy_above_hull_meV_per_atom": 22, "magnetic_order": "none"}, "run_times": {"this_property": ["Our DFT code, r²SCAN single point with Bader charges (10 atoms, 676 k-points): 33 s on 4 vCPUs (AMD EPYC)."]}}